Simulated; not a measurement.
{"formula": "Ag2ZnSiS4", "space_group": "Pc", "property": "point defect", "of": {"defect": "Al on Zn's site"}, "method": {"name": "r²SCAN supercell at one k-point, searched from several starting structures in PBEsol, corrected for its size, and set against HSE06's band edges", "program": "VASP 6.6.1, with our DFT code for the band edges and the permittivity, and pydefect 0.10.1 for the correction", "known_error": "Twenty donors' levels were 0.15 eV from measured ones on average, but the seven deeper than 0.1 eV were 0.4 off and the worst 1.4; formation energies were 0.5 eV off for Schottky and Frenkel pairs, nearly all in halides, and a like calculation of neutral oxygen vacancies was 0.8 eV off."}, "notes": ["Charges from +1 to −1 were calculated, in a supercell of 64 atoms whose images lie 12.1 Å apart. There, at one mean-value k-point, away from Γ, VASP relaxed ten defect structures with PBEsol, and then, with r²SCAN, the best at each charge that the defect held. A relaxation stops, often at its first step in the second functional, once it is predicted to gain under 4 meV more in the first or 8 meV in the second, and that gain is counted. One that runs out of steps may have up to 50 meV left. The size correction (after Kumagai and Oba) uses a static permittivity of 8.5 to 8.7 by axis.", "The remaining notes are on the crystal's structure and ground state.", "r²SCAN puts Cu's and Ag's filled d levels too high, so such a compound's gap is typically 0.6 to 1.1 eV too narrow, and can close."], "caution": "Some of these results are doubtful; see the notes after them.", "values": {"host_band_gap_eV": 2.95, "stable_charges": [1, -1], "transition_levels": [{"charges": "+1/-1", "above_valence_band_eV": 2.74, "below_conduction_band_eV": 0.21}], "formation_energy_with_fermi_level_at_valence_band_top_eV": {"+1": -0.88, "-1": 4.6}, "formation_energy_with_fermi_level_in_mid_gap_eV": 0.6, "growth_for_these_energies": {"favours_the_defect": "most", "chemical_potentials_from_elements_at_0_K_eV": {"Al": -2.3, "Zn": -1.29}, "in_equilibrium_with": ["elemental Ag", "solid SiS₂ from the Materials Project", "solid AgAlS₂ from the Materials Project"]}}, "structure": {"cell": {"a": 6.427, "b": 6.553, "c": 10.163, "beta": 128.8}, "sites": [["Ag", "2a", 0, 0.1536, 0], ["Ag", "2a", 0.234, 0.3205, 0.7475], ["Zn", "2a", 0.7418, 0.3142, 0.242], ["Si", "2a", 0.4979, 0.184, 0.4951], ["S", "2a", 0.1529, 0.1994, 0.4816], ["S", "2a", 0.4096, 0.3156, 0.2733], ["S", "2a", 0.6124, 0.1265, 0.0075], ["S", "2a", 0.8166, 0.3406, 0.7188]], "relaxed_in": "r²SCAN", "starting_structure": "a calculated one from the Materials Project"}, "ground_state": {"method": "r²SCAN", "program": "our DFT code", "energy_above_hull_meV_per_atom": 0, "magnetic_order": "none"}, "notes_on_the_results": {"notes": ["Aligned by the mean electrostatic potential, HSE06's valence-band top lies 0.52 eV below r²SCAN's, and its conduction-band bottom 0.20 eV above r²SCAN's, whose gap is 2.24 eV with the supercell's settings. Unless it is said below, a deep level stays put while those edges move, so its depth changes by that edge's shift.", "The level (+1/−1) takes more than one electron at once (negative U), and there the charge 0 lies 0.17 eV higher by a hydrogen-like estimate.", "At a charge of +1, it has 4 S at 2.26 to 2.29 Å, where Zn had 4 S at 2.32 to 2.36 Å. At a charge of −1, it has 3 S at 2.29 to 2.39 Å and 1 Ag at 2.44 Å, where Zn had 4 S at 2.32 to 2.36 Å, and lies 1.3 Å off the site, and one S atom has moved 1.1 Å off its site.", "With the Fermi level less than 0.88 eV above the valence-band top its energy is below zero, so it would form until it had pushed the Fermi level back.", "Only the nearest neighbours are listed, so longer bonds may be left out. HSE06 often makes so wide a gap too narrow, by a few tenths of an eV or, in the widest, by over 2 eV, so levels may lie further from one edge or both than is given, and one just inside the true gap may be missed. The edges' error also passes into the formation energies of charged states, and of those with a shallow or localised carrier."]}, "run_times": {"this_property": ["Our DFT code, r²SCAN single point (16 atoms, 36 k-points): 14 s on 4 vCPUs (AMD EPYC).", "Our DFT code, HSE06 single point with band energies (16 atoms, 36 k-points, bands at 1 k-point): 2.1 min on 16 vCPUs (AMD EPYC).", "Our DFT code, r²SCAN single point with band energies (16 atoms, 60 k-points, bands at 4 k-points): 22 s on 4 vCPUs (AMD EPYC).", "Our DFT code, r²SCAN DFPT Γ-point phonons, permittivity and Born charges with their ground state (16 atoms, 48 k-points, further k-points of its own for the field's response): 1.8 min on 16 vCPUs (AMD EPYC).", "pydefect, finite-size charge corrections, 12 runs: 2 to 4 s each on 4 vCPUs (AMD EPYC), summing to 26 s.", "Its runs, timed or not, include those on the perfect crystal, and any on an element, but not those behind its hull of competing phases."]}}